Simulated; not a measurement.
{"formula": "CaMg2Ti2O7", "space_group": "Cmc2_1", "property": "orbital make-up of the electronic states", "method": {"name": "r²SCAN, with Löwdin's projections of the states", "program": "our DFT code", "known_error": "In our tests on 61 crystals, our DFT code and VASP agreed within 0.05 eV on a centre and 1 point on a share nine times in ten, but another choice of orbitals often changes a share by 10 to 60% of itself, and typically moves a centre by 0.1 eV, or by 0.3 for an early metal's d and 0.7 for a metal's p."}, "notes": ["Our DFT code projects the states on free atoms' orbitals, made orthogonal by Löwdin's method, and our own script averages over energy, so counts and shares are approximate.", "A shell's centre is the mean energy of the middle 80% of its filled states, over all its element's atoms, and its marks are the means around their 10% and 90% points. Its count includes its share of the bonds, so a formally empty shell has one too.", "What a shell has below the lowest energy that is counted, as in the 2s bands of N, O and F, is left out, so its count can be short.", "Energies are from the valence-band top, and states are counted down to −12 eV. A shell may have gaps between its marks, so its centre is a mean and needn't be a level. Weight in a distant band can pull a mark far out, and the centre too.", "The shares of the highest filled and the lowest empty state are means over any states that are degenerate with them. Those within 0.3 eV can differ, since a flatter band nearby can outweigh that state.", "The rest of the states lies in shells that aren't named, such as most elements' outer s, or in no orbital, as between the atoms. Most metals' empty p shells aren't projected on, so their neighbours' counts and shares take in part of that weight.", "The empty d shell of Ca is projected on for the shares, and not for the counts.", "The d shell of Ca is wide enough to take in part of the neighbours' states, so its weight in the filled states can be too high.", "The remaining notes are on the crystal's structure and ground state.", "In a wide-gap oxide of Ti, V, Nb, Ta, Mo or W, the gap in r²SCAN is typically 0 to 15% below the measured edge of absorption, by our tests."], "values": {"filled_shells": {"Ti 3d": {"electrons_per_atom": 2.0, "centre_eV": -3.01, "lower_mark_eV": -4.1, "upper_mark_eV": -1.2}, "O 2p": {"electrons_per_atom": 5.1, "centre_eV": -1.94, "lower_mark_eV": -3.8, "upper_mark_eV": -0.4}}, "shares_within_0.3_eV_of_the_valence_band_top_percent": {"O 2p": 96, "Ti 3d": 1, "Ca 3d": 1, "the rest": 2}, "shares_within_0.3_eV_of_the_conduction_band_bottom_percent": {"Ti 3d": 93, "O 2p": 6, "Ca 3d": 1, "the rest": 1}, "shares_of_the_highest_filled_state_percent": {"O 2p": 97, "Ti 3d": 1, "the rest": 2}, "shares_of_the_lowest_empty_state_percent": {"Ti 3d": 97, "O 2p": 2, "Ca 3d": 1}}, "structure": {"cell": {"a": 17.934, "b": 5.277, "c": 5.393}, "sites": [["Ca", "4a", 0, 0.2367, 0], ["Mg", "8b", 0.1943, 0.2155, 0.114], ["Ti", "8b", 0.109, 0.2531, 0.5596], ["O", "4a", 0, 0.329, 0.5679], ["O", "8b", 0.0895, 0.0548, 0.2451], ["O", "8b", 0.1279, 0.4316, 0.8657], ["O", "8b", 0.2092, 0.1479, 0.4969]], "relaxed_in": "r²SCAN", "starting_structure": "a calculated one from the Open Quantum Materials Database"}, "ground_state": {"method": "r²SCAN", "program": "our DFT code", "energy_above_hull_meV_per_atom": 51, "magnetic_order": "none"}, "run_times": {"this_property": ["Our DFT code, r²SCAN single point with density of states, 2 runs (24 atoms, 5×5×5 k-mesh, 11×11×11 k-mesh for the density of states): 75 to 76 s each on 16 vCPUs (AMD EPYC).", "Of these, the runs added for the analysis of the shells (methods run: r²SCAN) used 20 vCPU-minutes.", "Of these, the runs added for the analysis of the band edges (methods run: r²SCAN) used 20 vCPU-minutes.", "A calculation may also rest on runs that weren't added for it."]}}